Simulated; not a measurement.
{"formula": "BeO", "space_group": "P6_3mc", "property": "a dopant's or impurity's charge states, levels and formation energy", "of": {"defect": "Mo on Be's site"}, "series": ["Guests on Be's site in BeO (P6_3mc)", "Mo on Be's site in different crystals"], "results": {"r²SCAN": {"method": {"name": "r²SCAN supercell at one k-point, searched from several starting structures in PBEsol, corrected for its size, and set against HSE06's band edges, with the energies of the states that are stable or nearly so from a larger supercell of 224 atoms", "program": "VASP 6.6.1 for the supercells and the alignment of the band edges, and our DFT code for the host's permittivities, gap in HSE06 and competing phases, with our own scripts for the search, the relaxations and the size correction", "known_error": "As it's run here, against 33 measured levels of 4d and 5d metals on a site (21 in Si or Ge), this method was 0.18 eV off on average, or 14% of the gap (35% at worst), and mostly too high, where guessing mid-gap is 26% off. Any that it didn't find in the gap (5) count as at its edge. That passed our mark. The tests of the method as it's run here weren't blind: the calculation, and our rules for which values count, were refined after results on those cases had been seen, though nothing was fitted to them. Formation energies were checked only for 8 interstitial 3d metals in Si, and were 0.43 eV (16%) from measured ones on average, and mostly too low.", "formation_energies": "They are VASP's, all lowered by 0.14 eV, which is our DFT code's difference from it on single points at a charge of +1, each with its own elements. That is because VASP's PAW files here are lighter. At a charge of +4 the shifted energy still lies about 0.14 eV below our DFT code's."}, "values": {"host_band_gap_in_HSE06_eV": 9.56, "stable_charges": [4, 3, 2, 1, 0, -1, -2, -3, -4], "further_charges_may_be_stable": true, "transition_levels": [{"charges": "+4/+3", "above_valence_band_eV": 0.67, "below_conduction_band_eV": 8.89}, {"charges": "+3/+2", "above_valence_band_eV": 1.48, "below_conduction_band_eV": 8.09}, {"charges": "+2/+1", "above_valence_band_eV": 4.17, "below_conduction_band_eV": 5.39}, {"charges": "+1/0", "above_valence_band_eV": 5.47, "below_conduction_band_eV": 4.1}, {"charges": "0/-1", "above_valence_band_eV": 6.87, "below_conduction_band_eV": 2.69}, {"charges": "-1/-2", "above_valence_band_eV": 8.38, "below_conduction_band_eV": 1.19}, {"charges": "-2/-3", "above_valence_band_eV": 8.58, "below_conduction_band_eV": 0.98}, {"charges": "-3/-4", "above_valence_band_eV": 8.82, "below_conduction_band_eV": 0.75}], "formation_energy_with_fermi_level_at_valence_band_top_eV": {"+4": -4.77, "+3": -4.09, "+2": -2.62, "+1": 1.55, "0": 7.02, "-1": 13.89, "-2": 22.27, "-3": 30.85, "-4": 39.67}, "formation_energy_with_fermi_level_in_mid_gap_eV": 6.34, "growth_for_these_energies": {"favours_the_defect": "most", "chemical_potentials_from_elements_at_0_K_eV": {"Mo": 0.0, "Be": -2.78}, "in_equilibrium_with": ["elemental Mo", "solid MoO₂ from the Materials Project"]}, "unpaired_electrons": {"+4": 0, "+3": 1, "+2": 2, "+1": null, "0": null, "-1": 5, "-2": 2, "-3": 1, "-4": null}, "capture_of_a_carrier": {"charge_before": 2, "captures": "electron", "zero_phonon_line_eV": 5.39, "relaxation_energy_eV": 1.07, "mean_phonon_energy_meV": 109, "huang_rhys_factor": 9.8, "classical_barrier_to_nonradiative_capture_eV": 4.38, "emission_peak_if_radiative_eV": 4.32, "emission_width_at_300_K_eV": 0.81}}, "bader_charges": {"method": "Bader's partition of r²SCAN's density in our DFT code, on VASP's structures and spins, in units of e. They are usually much smaller than formal charges.", "by_the_cell's_charge": {"+4": {"guest": 2.81, "atom_that_it_replaces": 1.76, "nearest_neighbours": [{"element": "O", "count": 4, "mean_charge": -1.22, "in_the_perfect_crystal": -1.76}]}, "+3": {"guest": 2.54, "atom_that_it_replaces": 1.76, "nearest_neighbours": [{"element": "O", "count": 4, "mean_charge": -1.36, "in_the_perfect_crystal": -1.76}]}, "+2": {"guest": 2.2, "atom_that_it_replaces": 1.76, "nearest_neighbours": [{"element": "O", "count": 4, "mean_charge": -1.47, "in_the_perfect_crystal": -1.76}]}, "+1": {"guest": 1.74, "atom_that_it_replaces": 1.76, "nearest_neighbours": [{"element": "O", "count": 4, "mean_charge": -1.56, "in_the_perfect_crystal": -1.76}]}, "0": {"guest": 1.24, "atom_that_it_replaces": 1.76, "nearest_neighbours": [{"element": "O", "count": 5, "mean_charge": -1.65, "in_the_perfect_crystal": -1.76}]}, "−1": {"guest": 0.84, "atom_that_it_replaces": 1.76, "nearest_neighbours": [{"element": "O", "count": 4, "mean_charge": -1.71, "in_the_perfect_crystal": -1.76}]}, "−2": {"guest": 0.23, "atom_that_it_replaces": 1.76, "nearest_neighbours": [{"element": "Be", "count": 3, "mean_charge": 1.74, "in_the_perfect_crystal": 1.76}, {"element": "O", "count": 5, "mean_charge": -1.75, "in_the_perfect_crystal": -1.76}]}, "−3": {"guest": -0.55, "atom_that_it_replaces": 1.76, "nearest_neighbours": [{"element": "Be", "count": 5, "mean_charge": 1.72, "in_the_perfect_crystal": 1.76}, {"element": "O", "count": 5, "mean_charge": -1.74, "in_the_perfect_crystal": -1.76}]}, "−4": {"guest": -1.31, "atom_that_it_replaces": 1.76, "nearest_neighbours": [{"element": "Be", "count": 5, "mean_charge": 1.71, "in_the_perfect_crystal": 1.76}, {"element": "O", "count": 4, "mean_charge": -1.73, "in_the_perfect_crystal": -1.76}]}}}, "second_code": {"method": "Our DFT code repeated the stable states in r²SCAN as single points on VASP's structures and spins, with its own PAW files and its own energies of the elements. It then searched each for a lower electronic state, with the spin free and the atoms held. The structures, the band edges, any change in a larger supercell and any hydrogen-like estimate are taken from the first calculation, so those aren't checked.", "levels_above_valence_band": {"(+4/+3)": {"VASP_eV": 0.67, "dft_eV": 0.61, "difference_as_percent_of_the_gap": -0.6}, "(+3/+2)": {"VASP_eV": 1.48, "dft_eV": 1.42, "difference_as_percent_of_the_gap": -0.6}, "(+2/+1)": {"VASP_eV": 4.17, "dft_eV": 4.15, "difference_as_percent_of_the_gap": -0.2}, "(+1/0)": {"VASP_eV": 5.47, "dft_eV": 5.47, "difference_as_percent_of_the_gap": 0.0}, "(0/−1)": {"VASP_eV": 6.87, "dft_eV": 6.84, "difference_as_percent_of_the_gap": -0.3}, "(−1/−2)": {"VASP_eV": 8.38, "dft_eV": 8.4, "difference_as_percent_of_the_gap": 0.3}, "(−2/−3)": {"VASP_eV": 8.58, "dft_eV": 8.57, "difference_as_percent_of_the_gap": -0.1}, "(−3/−4)": {"VASP_eV": 8.82, "dft_eV": 8.74, "difference_as_percent_of_the_gap": -0.8}}, "formation_energy_from_the_elements_in_mid_gap": {"VASP_eV": 9.25, "dft_eV": 9.12, "difference_as_percent": -1.5}, "search_by_charge": {"+4": "It found no state more than 0.05 eV lower.", "+3": "It found no state more than 0.05 eV lower.", "+2": "It found no state more than 0.05 eV lower.", "+1": "It found no state more than 0.05 eV lower.", "0": "It found no state more than 0.05 eV lower.", "−1": "It found no state more than 0.05 eV lower.", "−2": "It found no state more than 0.05 eV lower.", "−3": "It found no state more than 0.05 eV lower.", "−4": "It found no state more than 0.05 eV lower."}}, "g0w0": {"method": "Our DFT code ran G₀W₀ from r²SCAN, without spin–orbit coupling, on the host's own cell, with a k-mesh of 5×5×3, and on the defect's closed shells, with the supercell's 104 sites and one k-point. A closed shell's quasiparticle gives the level with the atoms held, and our own code corrects that for the cell's size, taking its charge as a point. VASP's energy of the relaxation that follows is added where an electron leaves, and subtracted where one arrives. A level that takes several electrons at once is the mean of its steps. These levels weren't converged in the cell's size or checked against measurements, and a d or f level can depend strongly on the functional from which G₀W₀ starts.", "host's_gap_eV": 11.27, "levels": {"(+4/+3)": {"r²SCAN's_level_as_percent_of_HSE06's_gap": 7, "G₀W₀'s_level_above_its_valence_band_eV": 1.13, "as_percent_of_its_gap": 10, "steps": [{"from_charge": 4, "to_charge": 3, "G₀W₀'s_level_with_the_atoms_held_eV": 2.16, "r²SCAN's_relaxation_energy_eV": 1.2, "change_in_a_larger_supercell_eV": 0.17}]}, "(+1/0)": {"r²SCAN's_level_as_percent_of_HSE06's_gap": 57, "G₀W₀'s_level_above_its_valence_band_eV": 6.32, "as_percent_of_its_gap": 56, "steps": [{"from_charge": 0, "to_charge": 1, "G₀W₀'s_level_with_the_atoms_held_eV": 5.28, "r²SCAN's_relaxation_energy_eV": 1.05, "change_in_a_larger_supercell_eV": -0.01}]}}}}, "HSE06": {"method": {"name": "HSE06 supercell at one k-point, with the atoms relaxed from where r²SCAN left them after a search in PBEsol, and also from where the other hybrid did, and corrected for its size, with r²SCAN's changes of energy in a larger supercell of 224 atoms", "program": "Our DFT code, after the semilocal runs in VASP 6.6.1, with our own scripts for the search, the relaxations and the size correction", "known_error": "As it's run here, against 33 measured levels of 4d and 5d metals on a site (21 in Si or Ge), this method was 0.12 eV off on average, or 10% of the gap (32% at worst), and mostly too high, where guessing mid-gap is 26% off. Any that it didn't find in the gap (6) count as at its edge. That passed our mark. The tests of the method as it's run here weren't blind: the calculation, and our rules for which values count, were refined after results on those cases had been seen, though nothing was fitted to them."}, "values": {"host_band_gap_eV": 9.56, "stable_charges": [4, 3, 2, 1, 0, -1, -2, -3, -4], "further_charges_may_be_stable": true, "transition_levels": [{"charges": "+4/+3", "above_valence_band_eV": 0.29, "below_conduction_band_eV": 9.27}, {"charges": "+3/+2", "above_valence_band_eV": 1.2, "below_conduction_band_eV": 8.36}, {"charges": "+2/+1", "above_valence_band_eV": 3.87, "below_conduction_band_eV": 5.7}, {"charges": "+1/0", "above_valence_band_eV": 5.27, "below_conduction_band_eV": 4.29}, {"charges": "0/-1", "above_valence_band_eV": 6.81, "below_conduction_band_eV": 2.75}, {"charges": "-1/-2", "above_valence_band_eV": 8.24, "below_conduction_band_eV": 1.33}, {"charges": "-2/-3", "above_valence_band_eV": 8.48, "below_conduction_band_eV": 1.09}, {"charges": "-3/-4", "above_valence_band_eV": 8.74, "below_conduction_band_eV": 0.83}], "capture_of_a_carrier": {"charge_before": 0, "captures": "hole", "zero_phonon_line_eV": 5.27, "relaxation_energy_eV": 1.11, "mean_phonon_energy_meV": 105, "huang_rhys_factor": 10.5, "classical_barrier_to_nonradiative_capture_eV": 3.93, "emission_peak_if_radiative_eV": 4.17, "emission_width_at_300_K_eV": 0.82}}}, "DD-RSH-CAM": {"method": {"name": "DD-RSH-CAM supercell at one k-point, with the atoms relaxed from where r²SCAN left them after a search in PBEsol, and corrected for its size, with r²SCAN's changes of energy in a larger supercell of 224 atoms", "program": "Our DFT code, after the semilocal runs in VASP 6.6.1, with our own scripts for the search, the relaxations and the size correction", "known_error": "As it's run here, against 31 measured levels of 4d and 5d metals on a site (21 in Si or Ge), this method was 0.17 eV off on average, or 13% of the gap (32% at worst), and mostly too high, where guessing mid-gap is 25% off. Any that it didn't find in the gap (6) count as at its edge. That passed our mark. It gave no value for 2 more. The tests of the method as it's run here weren't blind: the calculation, and our rules for which values count, were refined after results on those cases had been seen, though nothing was fitted to them."}, "values": {"host_band_gap_eV": 11.66, "stable_charges": [4, 3, 2, 1, 0, -1, -3, -4], "further_charges_may_be_stable": true, "transition_levels": [{"charges": "+4/+3", "above_valence_band_eV": 1.32, "below_conduction_band_eV": 10.35}, {"charges": "+3/+2", "above_valence_band_eV": 2.31, "below_conduction_band_eV": 9.35}, {"charges": "+2/+1", "above_valence_band_eV": 5.19, "below_conduction_band_eV": 6.47}, {"charges": "+1/0", "above_valence_band_eV": 6.58, "below_conduction_band_eV": 5.08}, {"charges": "0/-1", "above_valence_band_eV": 8.19, "below_conduction_band_eV": 3.47}, {"charges": "-1/-3", "above_valence_band_eV": 10.09, "below_conduction_band_eV": 1.57}, {"charges": "-3/-4", "above_valence_band_eV": 10.18, "below_conduction_band_eV": 1.48}], "capture_of_a_carrier": {"charge_before": 2, "captures": "electron", "zero_phonon_line_eV": 6.47, "relaxation_energy_eV": 1.51, "mean_phonon_energy_meV": 109, "huang_rhys_factor": 13.8, "classical_barrier_to_nonradiative_capture_eV": 4.07, "emission_peak_if_radiative_eV": 4.96, "emission_width_at_300_K_eV": 0.97}}}}, "agreement": "The functionals r²SCAN, HSE06 and DD-RSH-CAM agree that this defect can turn positive (a donor level) or negative (an acceptor level), but not on its charges: in r²SCAN and HSE06 it is stable at a charge of +4, +3, +2, +1, 0, −1, −2, −3 and −4; in DD-RSH-CAM at +4, +3, +2, +1, 0, −1, −3 and −4. A level counts here however deep it is, and needn't dope the crystal. Further charges may be stable in each. Of the levels that can be compared, (+4/+3) differs most: r²SCAN, HSE06 and DD-RSH-CAM put it 7%, 3% and 11% of the way up their gaps, and differ by 8% of the gap. These results aren't independent: the hybrids start from r²SCAN's structures and spins, or from each other's, and try no other charge, and r²SCAN takes HSE06's band edges. At a charge of +1 their spins differ, with a net moment of 1 μB in r²SCAN, 1 μB in HSE06 and 3 μB in DD-RSH-CAM. At a charge of 0 their spins differ, with a net moment of 0 μB in r²SCAN, 0 μB in HSE06 and 4 μB in DD-RSH-CAM.", "formation_energy_from_the_elements_in_mid_gap": {"about": "The guest comes from its element at 0 K, and any atom that it replaces returns to its own, so no compound limits their chemical potentials. The Fermi level is in the middle of HSE06's gap, and each method has its own lowest charge there. The elements have r²SCAN's structures and magnetic orders in each method, but for weak moments and moves worth under 0.05 eV, and any change that r²SCAN found in a larger supercell is added in each. Unless it's noted otherwise, the r²SCAN and rev-vdW-DF2 values are VASP's, shifted by our DFT code's difference from it on single points in r²SCAN. The HSE06 value comes from the same code and supercells as its levels, with no dispersion forces. The rev-vdW-DF2 value comes from single points in VASP on r²SCAN's structures and spins, at each charge within 0.5 eV of the lowest in r²SCAN. HSE06's and rev-vdW-DF2's formation energies haven't been checked against measurements. HSE06's value rests on elemental Mo, and a hybrid is poorly suited to a metal with partly filled d bands.", "r²SCAN": {"program": "VASP, shifted towards our DFT code", "charge": 1, "energy_eV": 9.12}, "HSE06": {"program": "our DFT code", "charge": 1, "energy_eV": 8.8, "by_charge_with_fermi_level_at_valence_band_top_eV": {"+4": -1.34, "+3": -1.05, "+2": 0.15, "+1": 4.02, "0": 9.29, "−1": 16.11, "−2": 24.35, "−3": 32.82, "−4": 41.56}}, "rev-vdW-DF2": {"program": "VASP, shifted towards our DFT code", "charge": 1, "energy_eV": 9.41}, "agreement": {"on_the_sign": "they agree", "spread_eV": 0.61, "spread_as_percent_of_the_mean_size": 7}}, "explaining_quantities": {"about": "These are for the first supercell, and the charges that came out stable, except those whose energy is only an estimate. Each functional relaxes from the last one's structure, and stops once it's predicted to gain under 8 meV more (16 in r²SCAN, after its first step), so distances may be a few hundredths of an Å off its own minimum, or still the last one's. One k-point can split bonds that should be equal, by as much as 6% for a soft centre in a narrow gap, and so a splitting of that size doesn't show a real distortion. A guest's move off its site may be false too. Orbitals are Kohn–Sham ones at the supercell's one k-point, which misses the band edges, and count from that functional's own valence-band top with no correction for the cell's charge, so they aren't transition levels. The nearest atoms needn't all be bonded.", "host_band_edges_on_r²SCAN's_structure_with_the_mean_potentials_aligned": {"r²SCAN": {"valence_band_top_eV": 0.0, "conduction_band_bottom_eV": 8.57}, "HSE06": {"valence_band_top_eV": -0.89, "conduction_band_bottom_eV": 8.67}}, "host_static_permittivity_in_r²SCAN_principal_values": [6.7, 6.7, 7.5], "r²SCAN": {"moments_and_shares": "within VASP's atomic spheres", "nearest_atoms_of_the_replaced_atom_Å": {"O": [1.64, 1.64, 1.64, 1.65]}, "by_charge": {"+4": {"nearest_atoms_Å": {"O": [1.77, 1.77, 1.77, 1.8]}, "guest_off_its_site_Å": 0.23, "largest_move_of_a_host_atom_Å": 0.3, "the_cell's_moment_μB": 0, "highest_filled_orbital": {"eV": -0.38, "percent_on_the_guest": 0}, "lowest_empty_orbital": {"eV": 1.71, "percent_on_the_guest": 69}}, "+3": {"nearest_atoms_Å": {"O": [1.76, 1.84, 1.84, 1.91, 2.2]}, "guest_off_its_site_Å": 0.27, "largest_move_of_a_host_atom_Å": 0.3, "the_cell's_moment_μB": 1, "moment_on_the_guest_μB": 0.81, "highest_filled_orbital": {"eV": 1.21, "percent_on_the_guest": 70}, "lowest_empty_orbital": {"eV": 2.03, "percent_on_the_guest": 73}}, "+2": {"nearest_atoms_Å": {"O": [1.86, 1.88, 1.88, 1.98, 2.28]}, "guest_off_its_site_Å": 0.25, "largest_move_of_a_host_atom_Å": 0.29, "the_cell's_moment_μB": 2, "moment_on_the_guest_μB": 1.65, "highest_filled_orbital": {"eV": 1.71, "percent_on_the_guest": 74}, "lowest_empty_orbital": {"eV": 4.08, "percent_on_the_guest": 83}}, "+1": {"is_settled": false, "nearest_atoms_Å": {"O": [1.88, 1.93, 1.94, 2.08, 2.32]}, "guest_off_its_site_Å": 0.29, "largest_move_of_a_host_atom_Å": 0.38, "the_cell's_moment_μB": 1, "moment_on_the_guest_μB": 0.84, "highest_filled_orbital": {"eV": 4.05, "percent_on_the_guest": 84}, "lowest_empty_orbital": {"eV": 4.96, "percent_on_the_guest": 85}}, "0": {"is_settled": false, "nearest_atoms_Å": {"O": [1.96, 1.97, 1.98, 2.16, 2.34]}, "guest_off_its_site_Å": 0.35, "largest_move_of_a_host_atom_Å": 0.41, "the_cell's_moment_μB": 0, "highest_filled_orbital": {"eV": 4.81, "percent_on_the_guest": 85}, "lowest_empty_orbital": {"eV": 6.3, "percent_on_the_guest": 78}}, "-1": {"nearest_atoms_Å": {"O": [2.06, 2.12, 2.12, 2.12]}, "guest_off_its_site_Å": 0.08, "largest_move_of_a_host_atom_Å": 0.49, "the_cell's_moment_μB": 5, "moment_on_the_guest_μB": 3.74, "highest_filled_orbital": {"eV": 5.46, "percent_on_the_guest": 75}, "lowest_empty_orbital": {"eV": 7.38, "percent_on_the_guest": 85}}, "-2": {"nearest_atoms_Å": {"O": [2.1, 2.1, 2.11, 2.26, 2.32], "Be": [2.33, 2.34, 2.35]}, "guest_off_its_site_Å": 0.46, "largest_move_of_a_host_atom_Å": 0.56, "the_cell's_moment_μB": 2, "moment_on_the_guest_μB": 1.36, "highest_filled_orbital": {"eV": 6.41, "percent_on_the_guest": 77}, "lowest_empty_orbital": {"eV": 8.14, "percent_on_the_guest": 74}}, "-3": {"nearest_atoms_Å": {"O": [2.1, 2.11, 2.16, 2.25, 2.34], "Be": [2.27, 2.3, 2.3, 2.32, 2.51]}, "guest_off_its_site_Å": 0.42, "largest_move_of_a_host_atom_Å": 0.62, "the_cell's_moment_μB": 1, "moment_on_the_guest_μB": 0.75, "highest_filled_orbital": {"eV": 6.28, "percent_on_the_guest": 79}, "lowest_empty_orbital": {"eV": 8.0, "percent_on_the_guest": 77}}, "-4": {"is_settled": false, "nearest_atoms_Å": {"O": [2.02, 2.17, 2.19, 2.23], "Be": [2.24, 2.28, 2.28, 2.32, 2.41]}, "guest_off_its_site_Å": 0.24, "largest_move_of_a_host_atom_Å": 0.61, "the_cell's_moment_μB": 2, "moment_on_the_guest_μB": 1.4, "highest_filled_orbital": {"eV": 6.01, "percent_on_the_guest": 76}, "lowest_empty_orbital": {"eV": 7.5, "percent_on_the_guest": 71}}}}, "HSE06": {"moments_and_shares": "Hirshfeld's and Voronoi's, in our DFT code", "nearest_atoms_of_the_replaced_atom_Å": {"O": [1.64, 1.64, 1.64, 1.65]}, "by_charge": {"+4": {"nearest_atoms_Å": {"O": [1.76, 1.76, 1.77, 1.78, 2.2]}, "guest_off_its_site_Å": 0.22, "largest_move_of_a_host_atom_Å": 0.32, "the_cell's_moment_μB": 0, "highest_filled_orbital": {"eV": -0.39, "percent_on_the_guest": 0}, "lowest_empty_orbital": {"eV": 2.92, "percent_on_the_guest": 58}}, "+3": {"nearest_atoms_Å": {"O": [1.76, 1.83, 1.84, 1.91, 2.14]}, "guest_off_its_site_Å": 0.28, "largest_move_of_a_host_atom_Å": 0.3, "the_cell's_moment_μB": 1, "moment_on_the_guest_μB": 0.76, "highest_filled_orbital": {"eV": 0.96, "percent_on_the_guest": 57}, "lowest_empty_orbital": {"eV": 3.3, "percent_on_the_guest": 61}}, "+2": {"nearest_atoms_Å": {"O": [1.86, 1.86, 1.86, 1.98, 2.25]}, "guest_off_its_site_Å": 0.25, "largest_move_of_a_host_atom_Å": 0.29, "the_cell's_moment_μB": 2, "moment_on_the_guest_μB": 1.53, "highest_filled_orbital": {"eV": 1.59, "percent_on_the_guest": 62}, "lowest_empty_orbital": {"eV": 5.38, "percent_on_the_guest": 67}}, "+1": {"nearest_atoms_Å": {"O": [1.88, 1.93, 1.93, 2.06, 2.3]}, "guest_off_its_site_Å": 0.29, "largest_move_of_a_host_atom_Å": 0.38, "the_cell's_moment_μB": 1, "moment_on_the_guest_μB": 0.77, "highest_filled_orbital": {"eV": 3.96, "percent_on_the_guest": 69}, "lowest_empty_orbital": {"eV": 6.32, "percent_on_the_guest": 66}}, "0": {"nearest_atoms_Å": {"O": [1.97, 1.97, 1.97, 2.16, 2.32]}, "guest_off_its_site_Å": 0.36, "largest_move_of_a_host_atom_Å": 0.41, "the_cell's_moment_μB": 0, "highest_filled_orbital": {"eV": 4.81, "percent_on_the_guest": 67}, "lowest_empty_orbital": {"eV": 7.66, "percent_on_the_guest": 57}}, "-1": {"nearest_atoms_Å": {"O": [2.04, 2.12, 2.12, 2.12]}, "guest_off_its_site_Å": 0.1, "largest_move_of_a_host_atom_Å": 0.48, "the_cell's_moment_μB": 5, "moment_on_the_guest_μB": 3.52, "highest_filled_orbital": {"eV": 5.66, "percent_on_the_guest": 58}, "lowest_empty_orbital": {"eV": 8.7, "percent_on_the_guest": 61}}, "-2": {"nearest_atoms_Å": {"O": [2.1, 2.1, 2.1, 2.25, 2.32], "Be": [2.33, 2.34, 2.35]}, "guest_off_its_site_Å": 0.46, "largest_move_of_a_host_atom_Å": 0.56, "the_cell's_moment_μB": 2, "moment_on_the_guest_μB": 1.28, "highest_filled_orbital": {"eV": 6.69, "percent_on_the_guest": 56}, "lowest_empty_orbital": {"eV": 9.45, "percent_on_the_guest": 45}}, "-3": {"nearest_atoms_Å": {"O": [2.09, 2.11, 2.15, 2.24, 2.34], "Be": [2.26, 2.29, 2.31, 2.32, 2.5]}, "guest_off_its_site_Å": 0.42, "largest_move_of_a_host_atom_Å": 0.6, "the_cell's_moment_μB": 1, "moment_on_the_guest_μB": 0.71, "highest_filled_orbital": {"eV": 6.57, "percent_on_the_guest": 60}, "lowest_empty_orbital": {"eV": 9.32, "percent_on_the_guest": 50}}, "-4": {"nearest_atoms_Å": {"O": [2.01, 2.17, 2.18, 2.2], "Be": [2.24, 2.26, 2.28, 2.3, 2.38]}, "guest_off_its_site_Å": 0.22, "largest_move_of_a_host_atom_Å": 0.58, "the_cell's_moment_μB": 2, "moment_on_the_guest_μB": 1.33, "highest_filled_orbital": {"eV": 6.3, "percent_on_the_guest": 56}, "lowest_empty_orbital": {"eV": 8.69, "percent_on_the_guest": 48}}}}, "DD-RSH-CAM": {"moments_and_shares": "Hirshfeld's and Voronoi's, in our DFT code", "nearest_atoms_of_the_replaced_atom_Å": {"O": [1.64, 1.64, 1.64, 1.65]}, "by_charge": {"+4": {"nearest_atoms_Å": {"O": [1.74, 1.75, 1.75, 1.77]}, "guest_off_its_site_Å": 0.21, "largest_move_of_a_host_atom_Å": 0.38, "the_cell's_moment_μB": 0, "highest_filled_orbital": {"eV": -0.43, "percent_on_the_guest": 0}, "lowest_empty_orbital": {"eV": 5.24, "percent_on_the_guest": 59}}, "+3": {"nearest_atoms_Å": {"O": [1.74, 1.82, 1.82, 1.91, 2.11]}, "guest_off_its_site_Å": 0.28, "largest_move_of_a_host_atom_Å": 0.36, "the_cell's_moment_μB": 1, "moment_on_the_guest_μB": 0.79, "highest_filled_orbital": {"eV": 0.82, "percent_on_the_guest": 55}, "lowest_empty_orbital": {"eV": 5.67, "percent_on_the_guest": 62}}, "+2": {"nearest_atoms_Å": {"O": [1.86, 1.86, 1.86, 1.98, 2.19]}, "guest_off_its_site_Å": 0.25, "largest_move_of_a_host_atom_Å": 0.28, "the_cell's_moment_μB": 2, "moment_on_the_guest_μB": 1.58, "highest_filled_orbital": {"eV": 1.44, "percent_on_the_guest": 61}, "lowest_empty_orbital": {"eV": 7.96, "percent_on_the_guest": 66}}, "+1": {"nearest_atoms_Å": {"O": [1.95, 1.96, 1.97, 2.03, 2.21]}, "guest_off_its_site_Å": 0.29, "largest_move_of_a_host_atom_Å": 0.44, "the_cell's_moment_μB": 3, "moment_on_the_guest_μB": 2.32, "highest_filled_orbital": {"eV": 3.9, "percent_on_the_guest": 59}, "lowest_empty_orbital": {"eV": 8.74, "percent_on_the_guest": 57}}, "0": {"nearest_atoms_Å": {"O": [2.04, 2.05, 2.05, 2.06, 2.32]}, "guest_off_its_site_Å": 0.2, "largest_move_of_a_host_atom_Å": 0.47, "the_cell's_moment_μB": 4, "moment_on_the_guest_μB": 3.02, "highest_filled_orbital": {"eV": 5.06, "percent_on_the_guest": 61}, "lowest_empty_orbital": {"eV": 10.33, "percent_on_the_guest": 62}}, "-1": {"nearest_atoms_Å": {"O": [2.08, 2.11, 2.12, 2.12]}, "guest_off_its_site_Å": 0.08, "largest_move_of_a_host_atom_Å": 0.5, "the_cell's_moment_μB": 5, "moment_on_the_guest_μB": 3.64, "highest_filled_orbital": {"eV": 6.05, "percent_on_the_guest": 61}, "lowest_empty_orbital": {"eV": 11.42, "percent_on_the_guest": 18}}, "-3": {"nearest_atoms_Å": {"O": [2.09, 2.09, 2.15, 2.26, 2.34], "Be": [2.26, 2.28, 2.33, 2.33, 2.52]}, "guest_off_its_site_Å": 0.41, "largest_move_of_a_host_atom_Å": 0.59, "the_cell's_moment_μB": 1, "moment_on_the_guest_μB": 0.74, "highest_filled_orbital": {"eV": 7.03, "percent_on_the_guest": 62}, "lowest_empty_orbital": {"eV": 11.86, "percent_on_the_guest": 45}}, "-4": {"nearest_atoms_Å": {"O": [2.02, 2.17, 2.17, 2.2], "Be": [2.23, 2.24, 2.27, 2.29, 2.35]}, "guest_off_its_site_Å": 0.2, "largest_move_of_a_host_atom_Å": 0.57, "the_cell's_moment_μB": 2, "moment_on_the_guest_μB": 1.43, "highest_filled_orbital": {"eV": 6.64, "percent_on_the_guest": 60}, "lowest_empty_orbital": {"eV": 11.17, "percent_on_the_guest": 46}}}}}, "structure": {"host": {"relaxed_in": "r²SCAN", "relaxed_by": "our DFT code", "cell": {"a": 2.691, "c": 4.371}, "sites": [["Be", "2b", "1/3", "2/3", 0], ["O", "2b", "1/3", "2/3", 0.3777]], "starting_structure": "a measured one from the Crystallography Open Database"}, "defect_in_r²SCAN": {"supercell_vectors_Å": [[6.727, 6.991, 0.0], [-2.691, 9.321, 0.0], [4.036, 2.33, 8.741]], "the_16_nearest_atoms_from_the_guest_by_charge_Å": {"+4": [["O", 1.51, -0.87, -0.3], ["O", -1.51, -0.87, -0.3], ["O", 0.01, 1.75, -0.3], ["O", 0.0, 0.0, 1.8], ["O", 0.0, 0.0, -2.22], ["Be", -1.43, -0.82, -2.22], ["Be", 0.0, 1.65, -2.23], ["Be", 1.42, -0.82, -2.24], ["Be", -1.4, -2.53, 0.29], ["Be", -2.89, 0.07, 0.29], ["Be", -1.49, 2.48, 0.29], ["Be", 1.39, -2.54, 0.29], ["Be", 2.89, 0.05, 0.29], ["Be", 1.51, 2.47, 0.29], ["Be", -1.51, -0.86, 2.49], ["Be", 1.51, -0.88, 2.5]], "+3": [["O", 0.01, 1.74, -0.26], ["O", -1.52, -0.98, -0.31], ["O", 1.53, -0.98, -0.32], ["O", 0.0, -0.08, 1.91], ["O", 0.0, -0.07, -2.19], ["Be", -1.45, -0.92, -2.07], ["Be", 1.46, -0.92, -2.07], ["Be", 0.01, 1.58, -2.2], ["Be", -1.47, 2.41, 0.32], ["Be", 1.49, 2.4, 0.32], ["Be", -2.85, -0.04, 0.31], ["Be", 2.85, -0.06, 0.31], ["Be", 1.39, -2.56, 0.31], ["Be", -1.39, -2.56, 0.31], ["Be", 0.0, 1.59, 2.51], ["Be", -1.42, -0.89, 2.5]], "+2": [["O", -1.59, -0.91, -0.35], ["O", 1.6, -0.91, -0.35], ["O", 0.01, 1.85, -0.35], ["O", 0.01, 0.01, 1.98], ["O", 0.01, 0.01, -2.28], ["Be", -1.45, -0.83, -2.05], ["Be", 1.47, -0.83, -2.06], ["Be", 0.01, 1.69, -2.06], ["Be", -2.82, 0.03, 0.28], ["Be", -1.41, -2.45, 0.28], ["Be", 1.41, -2.45, 0.28], ["Be", -1.41, 2.47, 0.28], ["Be", 1.44, 2.45, 0.28], ["Be", 2.85, 0.01, 0.28], ["Be", -1.39, -0.79, 2.48], ["Be", 1.4, -0.8, 2.48]], "+1, not settled": [["O", -1.6, -0.92, -0.34], ["O", 1.69, -0.87, -0.33], ["O", 0.09, 1.91, -0.33], ["O", 0.06, 0.04, 2.08], ["O", 0.06, 0.04, -2.32], ["Be", -1.4, -0.8, -2.01], ["Be", 0.06, 1.72, -1.97], ["Be", 1.52, -0.8, -1.98], ["Be", -2.77, 0.04, 0.31], ["Be", -1.37, -2.41, 0.31], ["Be", 1.47, -2.37, 0.31], ["Be", -1.31, 2.48, 0.31], ["Be", 1.47, 2.47, 0.31], ["Be", 2.88, 0.03, 0.31], ["Be", -1.31, -0.75, 2.51], ["Be", 1.42, -0.75, 2.5]], "0, not settled": [["O", -1.68, -0.97, -0.27], ["O", 0.01, 1.95, -0.27], ["O", 1.7, -0.97, -0.27], ["O", 0.01, 0.0, 2.16], ["O", 0.01, 0.0, -2.34], ["Be", -1.43, -0.83, -1.88], ["Be", 0.01, 1.66, -1.88], ["Be", 1.44, -0.83, -1.88], ["Be", -2.79, -0.01, 0.37], ["Be", 1.42, -2.41, 0.37], ["Be", 1.39, 2.43, 0.37], ["Be", -1.36, 2.45, 0.37], ["Be", -1.43, -2.41, 0.37], ["Be", 2.81, -0.03, 0.37], ["Be", -1.34, -0.77, 2.55], ["Be", 0.01, 1.55, 2.55]], "-1": [["O", -0.02, 0.01, 2.06], ["O", 1.69, -0.98, -0.81], ["O", -0.01, 1.97, -0.8], ["O", -1.71, -0.97, -0.79], ["Be", 1.36, -0.79, 2.2], ["Be", -0.01, 1.59, 2.2], ["Be", -1.39, -0.79, 2.2], ["Be", 1.36, -2.35, -0.1], ["Be", 2.72, -0.02, -0.1], ["Be", 1.34, 2.37, -0.1], ["Be", -1.4, -2.35, -0.1], ["Be", -2.74, -0.01, -0.1], ["Be", -1.36, 2.39, -0.1], ["O", -0.01, 0.0, -2.78], ["Be", -1.42, -0.81, -2.32], ["Be", -0.01, 1.64, -2.32]], "-2": [["O", 1.82, -1.03, -0.16], ["O", -1.84, -1.01, -0.16], ["O", 0.0, 2.11, -0.16], ["O", -0.01, 0.02, 2.26], ["O", -0.01, 0.02, -2.32], ["Be", 1.4, -0.8, -1.69], ["Be", -1.41, -0.79, -1.69], ["Be", 0.0, 1.63, -1.69], ["Be", 1.36, -2.36, 0.46], ["Be", -1.4, -2.34, 0.46], ["Be", 2.75, 0.0, 0.47], ["Be", 1.37, 2.4, 0.46], ["Be", -1.36, 2.41, 0.47], ["Be", -2.77, 0.02, 0.46], ["Be", 1.32, -0.75, 2.63], ["Be", -1.34, -0.75, 2.63]], "-3": [["O", 1.72, -1.18, -0.21], ["O", -0.22, 2.09, -0.2], ["O", -1.89, -1.02, -0.26], ["O", -0.14, -0.04, 2.24], ["Be", 2.22, 0.15, 0.46], ["Be", 1.21, 1.91, 0.44], ["Be", 1.33, -0.81, -1.7], ["Be", -0.06, 1.59, -1.69], ["O", -0.17, -0.06, -2.33], ["Be", -1.54, -0.85, -1.79], ["Be", -1.5, -2.36, 0.39], ["Be", 1.29, -2.48, 0.42], ["Be", -1.53, 2.41, 0.43], ["Be", -2.88, -0.04, 0.39], ["Be", 1.21, -0.8, 2.56], ["Be", -0.11, 1.5, 2.57]], "-4, not settled": [["O", -0.08, 0.04, 2.01], ["O", -0.07, 1.92, -1.02], ["O", -1.7, -0.94, -1.01], ["O", 1.67, -0.98, -1.1], ["Be", 2.24, 0.11, -0.11], ["Be", 1.31, -0.77, 1.7], ["Be", 1.03, -2.03, -0.11], ["Be", -1.05, -2.07, -0.12], ["Be", 1.28, 2.03, -0.18], ["Be", -1.4, -0.81, 2.0], ["Be", -0.01, 1.61, 2.02], ["Be", -1.36, 2.34, -0.27], ["Be", -2.71, -0.02, -0.28], ["Be", -0.02, 1.61, -2.5], ["O", -0.01, -0.01, -2.98], ["Be", -1.41, -0.82, -2.5]]}}}, "notes": {"on all the methods": ["Charges from +4 to −4 were calculated, in a supercell of 104 atoms whose images lie 9.7 Å apart. There, at one mean-value k-point, away from Γ, VASP relaxed 112 defect structures with PBEsol, and then, with r²SCAN, the best at each charge that the defect held. A relaxation stops, often at its first step in the second functional, once it is predicted to gain under 4 meV more in the first or 8 meV in the second (16 after its first step), and that gain is counted. One that runs out of steps may have up to 50 meV left. The size correction (after Kumagai and Oba) uses a static permittivity of 6.7 to 7.5 by axis. Of the structures in PBEsol, 60 began from random distortions, at charges of +4, +3, +2, +1, 0, −1, −2, −3 and −4. Where PBEsol left other forms near the best there, the lowest few were relaxed in r²SCAN too. Last, twelve in PBEsol began from the best structure of a nearby charge. That stage found no clearly lower state that is counted. Since the first supercell's size can decide between close structures, three more of them, at charges of −3 and −4, were relaxed in r²SCAN in a larger one too. No clearly lower state came of that.", "At a charge of −4 the larger supercell changed the energy by far more than is usual, so the two cells may have relaxed to different structures, and the energies and levels there are less sure.", "Only the nearest neighbours are listed, so longer bonds may be left out.", "Every value leaves out spin–orbit coupling, which in r²SCAN hardly changes the host's gap.", "The host was relaxed with its symmetry kept. On a coarser k-mesh that both codes took, VASP's gap with the supercell's PAW files differs from our DFT code's in HSE06 by +0.000 eV (+0.0%), and in DD-RSH-CAM by −0.006 eV (−0.1%).", "DD-RSH-CAM's share of exact exchange comes from the electronic permittivity in r²SCAN, and wasn't made self-consistent. Fitted to the screening in the random-phase approximation on r²SCAN's bands, its inverse range is 1.55 Å⁻¹.", "The search can still miss a lower structure. In 91 settled defects of a random sample, twelve further random starting structures at each charge that they held lowered the least energy at some Fermi level by over 0.1 eV in 11, in r²SCAN's first supercell. The median of those falls was 0.4 eV (17% of the gap), and the largest 1.9 eV. Counting unstable charges too, 27 of 424 states fell by over 0.1 eV. This record's values include no such further random structures.", "To scale any error here, 0.1 eV is 1% of this crystal's gap in HSE06. The tests and other runs of ours that the methods' notes cite mostly used earlier builds of the programs."], "on r²SCAN": ["Aligned by the mean electrostatic potential, HSE06's valence-band top lies 0.89 eV below r²SCAN's, and its conduction-band bottom 0.10 eV above r²SCAN's, whose gap is 8.57 eV with the supercell's settings. Unless it is said below, a deep level stays put while those edges move, so its depth changes by that edge's shift.", "With r²SCAN, VASP also relaxed the states that are stable or nearly so in a larger supercell, of 224 atoms whose images lie 12.5 Å apart, and corrected them likewise. That changed their energies by −0.40 eV at +4, −0.23 eV at +3, −0.14 eV at +2, −0.08 eV at +1, −0.09 eV at 0, −0.19 eV at −1, −0.35 eV at −2, −0.76 eV at −3 and −1.11 eV at −4. The results include those changes, while the structures and the relaxation that follows a capture are the first cell's. Any other charge takes the change of the nearest one that was repeated. Counting from the valence-band top, the first cell alone gave (+4/+3) at 0.51 eV; (+3/+2) at 1.38 eV; (+2/+1) at 4.11 eV; (+1/0) at 5.47 eV; (0/−1) at 6.97 eV; (−1/−2) at 8.53 eV; (−2/−3) at 8.99 eV; (−3/−4) at 9.17 eV. A still larger cell might move (+4/+3), (0/−1), (−1/−2), (−2/−3) and (−3/−4) by up to as much again, either way.", "At a charge of +4, it has 4 O at 1.77 to 1.80 Å, where Be had 4 O at 1.64 Å. At a charge of +3, with one unpaired electron and 83% of the atoms' spin on one Mo, it has 4 O at 1.76 to 1.91 Å, where Be had 4 O at 1.64 Å, and lies 0.3 Å off the site. At a charge of +2, with two unpaired electrons and 88% of the atoms' spin on one Mo, it has 4 O at 1.86 to 1.98 Å, where Be had 4 O at 1.64 Å. At a charge of +1, with one unpaired electron and 88% of the atoms' spin on one Mo, it has 4 O at 1.88 to 2.08 Å, where Be had 4 O at 1.64 Å, and lies 0.3 Å off the site. At a charge of 0, it has 5 O at 1.96 to 2.34 Å, where Be had 4 O at 1.64 Å, and lies 0.4 Å off the site.", "At a charge of +2 the defect can capture an electron from the conduction-band bottom, which frees 5.39 eV. The atoms then move, by 1.0 amu^½ Å in mass-weighted distance, and give 1.07 eV to phonons, so the emission peaks at 4.32 eV. Of that relaxation, 0.44 eV is the correction for the cell's size, mostly for the ions' polarisation beyond it. The motion and its forces are only those within the cell. By the forces that set off that motion, the phonons' mean energy is 109 meV, and so the Huang–Rhys factor is 9.8. That makes the band 0.80 eV wide at half its height in the cold, and 0.81 eV at 300 K. The two states' parabolas cross 4.4 eV up, which is the classical barrier to capture without light. Any error in HSE06's gap passes into these energies. Stiff modes rule the phonons' mean energy, so the Huang–Rhys factor is a lower bound. This isn't the light of a transition within Mo's own d or f shells, which wasn't calculated. In our tests of an earlier version of this method in GaN, emission peaks were 0.15 to 0.9 eV too low, or 4 to 26% of its gap.", "Where Mo has a partly filled d or f shell, its levels are less sure, since r²SCAN misplaces such a shell. The spin isn't settled, since in the first supercell, with three unpaired electrons the charge of +1 lies only about 0.02 eV higher than with one; and with four unpaired electrons the charge of 0 lies only about 0.01 eV higher than with none; and with no unpaired electrons the charge of −4 lies only about 0.03 eV higher than with two. The search stops at a charge of −4, though the defect may have room for more electrons. So a level may be missing, and the formation energy too high where the Fermi level is high.", "O₂ is taken as no richer than at 1000 K and 1 bar, and all else is at 0 K. With the Fermi level less than 1.36 eV above the valence-band top its energy is below zero, so it would form until it had pushed the Fermi level back.", "The size correction reaches 5.7 eV in the first supercell, so the energy at a charge of +4, +3, +2, −3 and −4 is less sure. The level (+4/+3) lies inside r²SCAN's own valence band, and would leave the gap if it moved with that edge to HSE06's. By this method, the last hole at a charge of +4 is bound hardly more deeply, if at all, than one that traps itself in the perfect crystal, which gains 0.62 eV with its self-interaction avoided. So it may belong or pass to the host, and that charge may not be stable. The charges −2 and −3 are stable by 0.12 eV at most, which is within this method's error, so they may not all be stable. Its structure at a charge of −1, −2, −3 and −4 isn't described here, and may differ by bonds that are broken or made. HSE06 often makes so wide a gap too narrow, by a few tenths of an eV or, in the widest, by over 2 eV, so levels may lie further from one edge or both than is given, and one just inside the true gap may be missed. The edges' error also passes into the formation energies of charged states, and of those with a shallow or localised carrier.", "The chemical potentials rest on energies at 0 K in r²SCAN, by our DFT code, of the elements, the host and any competing phases, each relaxed within its symmetry and searched for lower magnetic states in small cells. Those phases were picked from lists of known and predicted crystals by earlier calculations and learned potentials' estimates, so one may have been missed. Unmeasured cells that seem to be only the host with a little of the guest weren't counted."], "on HSE06": ["Our DFT code then relaxed the perfect cell and 17 of the defect's structures in HSE06, on the same lattice. The perfect cell's atoms hardly moved. The valence-band top and the gap of 9.56 eV are HSE06's by our DFT code for the crystal's own cell, whose atoms were relaxed likewise, but on a k-mesh and with its symmetry kept. That hardly changed the gap.", "At each structure's end our DFT code searched for a lower electronic state, with the net spin free. The atoms were held in that search, so it can miss a state that is lower only once they have moved. For the states that count it found none more than 0.03 eV lower.", "At a charge of +1 the defect was also relaxed from the structure and spin that it has in DD-RSH-CAM, which gave no clearly lower state that it holds tightly. At a charge of 0 the defect was also relaxed from the structure and spin that it has in DD-RSH-CAM, which gave no clearly lower state that it holds tightly.", "With r²SCAN, VASP also relaxed the states that are stable or nearly so in a larger supercell, of 224 atoms whose images lie 12.5 Å apart, and corrected them likewise. That changed their energies by −0.40 eV at +4, −0.23 eV at +3, −0.14 eV at +2, −0.08 eV at +1, −0.09 eV at 0, −0.19 eV at −1, −0.35 eV at −2, −0.76 eV at −3 and −1.11 eV at −4. HSE06 wasn't run in that cell, and its energies at those charges are given the same changes. A still larger cell might move a level by up to as much again, either way. Any other charge takes the change of the nearest one that was repeated.", "As the Fermi level rises through the gap, the defect's charge goes from +4 to +3, then +2, then +1, then 0, then −1, then −2, then −3, then −4. (+4/+3) lies 0.29 eV above the valence-band top and 9.27 eV below the conduction-band bottom. (+3/+2) lies 1.20 eV above the valence-band top and 8.36 eV below the conduction-band bottom. (+2/+1) lies 3.87 eV above the valence-band top and 5.70 eV below the conduction-band bottom. (+1/0) lies 5.27 eV above the valence-band top and 4.29 eV below the conduction-band bottom. (0/−1) lies 6.81 eV above the valence-band top and 2.75 eV below the conduction-band bottom. (−1/−2) lies 8.24 eV above the valence-band top and 1.33 eV below the conduction-band bottom. (−2/−3) lies 8.48 eV above the valence-band top and 1.09 eV below the conduction-band bottom. (−3/−4) lies 8.74 eV above the valence-band top and 0.83 eV below the conduction-band bottom.", "Counting from the valence-band top, the study from r²SCAN's energies, in the same gap, has (+4/+3) at 0.67 eV; (+3/+2) at 1.47 eV; (+2/+1) at 4.17 eV; (+1/0) at 5.47 eV; (0/−1) at 6.87 eV; (−1/−2) at 8.38 eV; (−2/−3) at 8.58 eV; (−3/−4) at 8.82 eV.", "At a charge of +4, it has 4 O at 1.77 Å, where Be had 4 O at 1.64 Å. At a charge of +3, with one unpaired electron and 76% of the atoms' spin on one Mo, it has 5 O at 1.76 to 2.14 Å, where Be had 4 O at 1.64 Å, and lies 0.3 Å off the site. At a charge of +2, with two unpaired electrons and 77% of the atoms' spin on one Mo, it has 5 O at 1.86 to 2.25 Å, where Be had 4 O at 1.64 Å, and lies 0.3 Å off the site. At a charge of +1, with one unpaired electron and 77% of the atoms' spin on one Mo, it has 4 O at 1.88 to 2.06 Å, where Be had 4 O at 1.64 Å, and lies 0.3 Å off the site. At a charge of 0, it has 5 O at 1.97 to 2.32 Å, where Be had 4 O at 1.64 Å, and lies 0.4 Å off the site.", "The defect's own relaxation in HSE06 gained 0.03 eV at +4, 0.02 eV at +3, 0.02 eV at +2, 0.01 eV at +1, 0.01 eV at 0, 0.01 eV at −1, 0.01 eV at −2, 0.01 eV at −3 and 0.03 eV at −4.", "At a charge of 0 the defect can capture a hole from the valence-band top, which frees 5.27 eV. The atoms then move, by 1.2 amu^½ Å in mass-weighted distance, and give 1.11 eV to phonons, so the emission peaks at 4.17 eV. Of that relaxation, 0.43 eV is the correction for the cell's size, mostly for the ions' polarisation beyond it. The motion and its forces are only those within the cell. By the forces that set off that motion, the phonons' mean energy is 105 meV, and so the Huang–Rhys factor is 10. That makes the band 0.80 eV wide at half its height in the cold, and 0.82 eV at 300 K. The two states' parabolas cross 3.9 eV up, which is the classical barrier to capture without light. Any error in HSE06's gap passes into these energies. Stiff modes rule the phonons' mean energy, so the Huang–Rhys factor is a lower bound. This isn't the light of a transition within Mo's own d or f shells, which wasn't calculated. This hybrid's light, as it's calculated here, wasn't checked against measurement.", "Where Mo has a partly filled d or f shell, its levels are less sure, since its starting structures and spins come from semilocal functionals, and a hybrid too can misplace such a shell. That near the valence-band top, and at so high a charge, (+4/+3) may not lie in the gap at all, given the error of the correction for the cell's size. The search stops at a charge of −4, though the defect may have room for more electrons. So a level may be missing where the Fermi level is high.", "In the study in r²SCAN, the last hole at a charge of +4 is bound hardly more deeply, if at all, than one that traps itself in the perfect crystal, which gains 0.62 eV with its self-interaction avoided. So it may belong or pass to the host, and that charge may not be stable. HSE06 often makes so wide a gap too narrow, by a few tenths of an eV or, in the widest, by over 2 eV, so levels may lie further from one edge or both than is given, and one just inside the true gap may be missed."], "on DD-RSH-CAM": ["Our DFT code then relaxed the perfect cell and 15 of the defect's structures in DD-RSH-CAM, on the same lattice. The perfect cell's atoms hardly moved. The valence-band top and the gap of 11.66 eV are DD-RSH-CAM's by our DFT code for the crystal's own cell, whose atoms were relaxed likewise, but on a k-mesh and with its symmetry kept. That narrowed the gap by 0.01 eV. DD-RSH-CAM's share of exact exchange falls from 100% at short range to 34% at long range, which is the inverse of the crystal's electronic permittivity, and is half way between at 0.3 Å.", "At each structure's end our DFT code searched for a lower electronic state, with the net spin free. The atoms were held in that search, so it can miss a state that is lower only once they have moved. For the states that count it found none more than 0.03 eV lower.", "With r²SCAN, VASP also relaxed the states that are stable or nearly so in a larger supercell, of 224 atoms whose images lie 12.5 Å apart, and corrected them likewise. That changed their energies by −0.40 eV at +4, −0.23 eV at +3, −0.14 eV at +2, −0.08 eV at +1, −0.09 eV at 0, −0.19 eV at −1, −0.35 eV at −2, −0.76 eV at −3 and −1.11 eV at −4. DD-RSH-CAM wasn't run in that cell, and its energies at those charges are given the same changes. A still larger cell might move a level by up to as much again, either way. Any other charge takes the change of the nearest one that was repeated.", "As the Fermi level rises through the gap, the defect's charge goes from +4 to +3, then +2, then +1, then 0, then −1, then −3, then −4. (+4/+3) lies 1.32 eV above the valence-band top and 10.35 eV below the conduction-band bottom. (+3/+2) lies 2.31 eV above the valence-band top and 9.35 eV below the conduction-band bottom. (+2/+1) lies 5.19 eV above the valence-band top and 6.47 eV below the conduction-band bottom. (+1/0) lies 6.58 eV above the valence-band top and 5.08 eV below the conduction-band bottom. (0/−1) lies 8.19 eV above the valence-band top and 3.47 eV below the conduction-band bottom. (−1/−3) lies 10.09 eV above the valence-band top and 1.57 eV below the conduction-band bottom. It takes more than one electron at once (negative U), and there the charge −2 lies 0.10 eV higher. (−3/−4) lies 10.18 eV above the valence-band top and 1.48 eV below the conduction-band bottom.", "Counting from the valence-band top, the study from r²SCAN's energies, in HSE06's gap of 9.6 eV, has (+4/+3) at 0.67 eV; (+3/+2) at 1.47 eV; (+2/+1) at 4.17 eV; (+1/0) at 5.47 eV; (0/−1) at 6.87 eV; (−1/−2) at 8.38 eV; (−2/−3) at 8.58 eV; (−3/−4) at 8.82 eV. That puts (+4/+3) 8.89 eV, (+3/+2) 8.09 eV, (+2/+1) 5.39 eV, (+1/0) 4.10 eV, (0/−1) 2.70 eV, (−1/−2) 1.19 eV, (−2/−3) 0.98 eV and (−3/−4) 0.75 eV below HSE06's conduction-band bottom.", "At a charge of +4, it has 4 O at 1.74 to 1.77 Å, where Be had 4 O at 1.64 Å. At a charge of +3, with one unpaired electron and 77% of the atoms' spin on one Mo, it has 5 O at 1.74 to 2.11 Å, where Be had 4 O at 1.64 Å, and lies 0.3 Å off the site. At a charge of +2, with two unpaired electrons and 79% of the atoms' spin on one Mo, it has 5 O at 1.86 to 2.19 Å, where Be had 4 O at 1.64 Å. At a charge of +1, with three unpaired electrons and 78% of the atoms' spin on one Mo, it has 5 O at 1.95 to 2.21 Å, where Be had 4 O at 1.64 Å, and lies 0.3 Å off the site. At a charge of 0, with four unpaired electrons and 76% of the atoms' spin on one Mo, it has 5 O at 2.04 to 2.32 Å, where Be had 4 O at 1.64 Å.", "The defect's own relaxation in DD-RSH-CAM gained 0.13 eV at +4, 0.09 eV at +3, 0.07 eV at +2, 0.04 eV at +1, 0.01 eV at 0, 0.02 eV at −1, 0.01 eV at −2, 0.04 eV at −3 and 0.08 eV at −4.", "At a charge of +2 the defect can capture an electron from the conduction-band bottom, which frees 6.47 eV. The atoms then move, by 1.7 amu^½ Å in mass-weighted distance, and give 1.51 eV to phonons, so the emission peaks at 4.96 eV. Of that relaxation, 0.44 eV is the correction for the cell's size, mostly for the ions' polarisation beyond it. The motion and its forces are only those within the cell. By the forces that set off that motion, the phonons' mean energy is 109 meV, and so the Huang–Rhys factor is 14. That makes the band 0.96 eV wide at half its height in the cold, and 0.97 eV at 300 K. The two states' parabolas cross 4.1 eV up, which is the classical barrier to capture without light. Any error in DD-RSH-CAM's gap passes into these energies. Stiff modes rule the phonons' mean energy, so the Huang–Rhys factor is a lower bound. This isn't the light of a transition within Mo's own d or f shells, which wasn't calculated. This hybrid's light, as it's calculated here, wasn't checked against measurement.", "Where Mo has a partly filled d or f shell, its levels are less sure, since its starting structures and spins come from semilocal functionals, and a hybrid too can misplace such a shell. The search stops at a charge of −4, though the defect may have room for more electrons. So a level may be missing where the Fermi level is high.", "In the study in r²SCAN, the last hole at a charge of +4 is bound hardly more deeply, if at all, than one that traps itself in the perfect crystal, which gains 0.62 eV with its self-interaction avoided. So it may belong or pass to the host, and that charge may not be stable. In our tests on oxides of Zn, Cd or main-group metals, DD-RSH-CAM's gap was usually wider than the measured one, in nine of them by 0.7 eV on average. So this gap may be too wide, and levels may lie nearer one edge or both than is given."]}, "run_times": ["HSE06 single point, with a search for lower states, in our DFT code, 2 runs (104 atoms): 123 to 954 s each on 8 vCPUs (AMD EPYC).", "HSE06 relaxation, with a search for lower states, in our DFT code, 18 runs (104 atoms): 61 to 6,797 s each on 8 vCPUs (AMD EPYC, Intel Xeon).", "HSE06 band edges of the host in our DFT code, 2 runs (4 atoms): 5 to 6 s each on 16 vCPUs (AMD EPYC).", "HSE06 relaxation of the host's own cell in our DFT code (4 atoms): 7 s on 8 vCPUs (AMD EPYC).", "DD-RSH-CAM single point, with a search for lower states, in our DFT code, 2 runs (104 atoms): 230 to 1,147 s each on 8 vCPUs (AMD EPYC).", "DD-RSH-CAM relaxation, with a search for lower states, in our DFT code, 16 runs (104 atoms): 119 to 6,760 s each on 8 vCPUs (AMD EPYC, Intel Xeon).", "DD-RSH-CAM band edges of the host in our DFT code (4 atoms): 6 s on 16 vCPUs (AMD EPYC).", "DD-RSH-CAM relaxation of the host's own cell in our DFT code (4 atoms): 14 s on 8 vCPUs (AMD EPYC).", "DD-RSH-CAM band edges of the host in our DFT code (4 atoms): 28 s on 8 vCPUs (Intel Xeon).", "HSE06 single point of a reference in our DFT code, 2 runs (1 to 2 atoms): 10 to 21 s each on 8 vCPUs (AMD EPYC).", "r²SCAN single point, with a search for lower states, in our DFT code, 10 runs (104 atoms): 68 to 390 s each on 8 vCPUs (AMD EPYC, Intel Xeon).", "r²SCAN single point of a reference in our DFT code, 2 runs (1 to 2 atoms): 3 to 4 s each on 8 vCPUs (AMD EPYC).", "G₀W₀ of the host in our DFT code (4 atoms): 12 s on 16 vCPUs (Intel Xeon).", "G₀W₀ of a doped supercell in our DFT code, 2 runs (104 atoms): 44 to 50 s each on 16 vCPUs (AMD EPYC)."]}